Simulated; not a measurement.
{"formula": "NaCaGeBr5", "space_group": "C2/c", "property": "relaxed structure and formation energy", "method": {"name": "r²SCAN+rVV10", "program": "dft"}, "notes": ["A learned potential took the relaxation's first steps, and DFT finished it. No distortion of lower symmetry was looked for, except any that an order of spins or orbitals brings, so the crystal may be unstable against one.", "The hull is built from a list of measured and predicted phases of these elements, in the same method. Most of those were relaxed by a learned potential and then loosely by DFT, which in a few left the potential's cell as it was.", "A label such as Br1 counts that element's sites, in the structure's order.", "The formation energy is relative to bcc Na, fcc Ca, diamond Ge and solid Br₂.", "Our list of phases has no other structure of this formula, so none was compared.", "The gap of a halide in r²SCAN+rVV10 is typically 25 to 35% too narrow, by our tests."], "structure": {"cell": {"a": 10.087, "b": 10.965, "c": 10.044, "beta": 113}, "sites": [["Na", "4e", 0, 0.0774, 0.25], ["Ca", "4c", 0.25, 0.25, 0], ["Ge", "4e", 0, 0.4908, 0.25], ["Br", "4e", 0, 0.809, 0.25], ["Br", "8f", 0.0081, 0.3276, 0.0748], ["Br", "8f", 0.2033, 0.0132, 0.0956]], "relaxed_in": "r²SCAN+rVV10", "before_relaxation": {"source": "a calculated one from the Alexandria database", "space_group": "C2/c", "cell": {"a": 10.216, "b": 11.253, "c": 10.412, "beta": 113.16}, "sites": [["Na", "4e", 0, 0.0668, 0.25], ["Ca", "4c", 0.25, 0.25, 0], ["Ge", "4e", 0, 0.484, 0.25], ["Br", "4e", 0, 0.8018, 0.25], ["Br", "8f", 0.0138, 0.3232, 0.0814], ["Br", "8f", 0.2053, 0.0166, 0.0922]]}}, "values": {"formation_energy_eV_per_atom": -1.447, "energy_above_hull_meV_per_atom": 77, "cohesive_energy_eV_per_atom": 3.3, "band_gap_eV": 3.45, "gap_is_direct": false, "least_direct_gap_eV": 3.53, "density_g_per_cm3": 3.48, "volume_Å3_per_atom": 31.96, "magnetic_order": "none", "dimensions_of_bonding": 3, "is_polar": false, "nearest_neighbours_Å": {"Ge–Br": 2.53, "Ca–Br": 2.85, "Na–Br": 2.94}, "neighbours": {"Na": "7 Br at 2.94 to 3.42 Å", "Ca": "6 Br (2 at 2.85, 2 at 2.87 and 2 at 2.95 Å) [CaBr₆ octahedron, angles 76 to 104°]", "Ge": "4 Br (2 at 2.53 and 2 at 2.79 Å) [GeBr₄, with angles of 90, 97 and 170°]", "Br1": "2 Ca at 2.85 Å and 1 Na at 2.94 Å", "Br2": "1 Ge at 2.53 Å, 1 Ca at 2.95 Å and 1 Na at 3.28 Å", "Br3": "1 Ge at 2.79 Å, 1 Ca at 2.87 Å and 2 Na at 3.10 and 3.42 Å"}, "shortest_distances_of_other_pairs_Å": {"Ca–Ge": 3.97}, "lowest_mixture_of_other_formulas": [{"formula": "GeBr2", "space_group": "P2_1/c", "share_of_atoms": 0.375, "formation_energy_eV_per_atom": -0.563, "structure_is_from": "the Materials Project"}, {"formula": "CaBr2", "space_group": "R-3m", "share_of_atoms": 0.375, "formation_energy_eV_per_atom": -2.298, "structure_is_from": "Alexandria"}, {"formula": "NaBr", "space_group": "Fm-3m", "share_of_atoms": 0.25, "formation_energy_eV_per_atom": -1.8, "structure_is_from": "the Materials Project"}], "energy_above_that_mixture_meV_per_atom": 77}, "notes_on_the_results": {"notes": ["Through its 7 Br, Na shares edges with 2 Na, 4 Ca and 1 Ge, and corners with 4 Ge. Through its 6 Br, Ca shares edges with 4 Na, and corners with 2 Ca (Ca–Br–Ca 154°) and 4 Ge. Through its 4 Br, Ge shares an edge with 1 Na, and corners with 4 Na and 4 Ca.", "The CaBr₂ in the mixture lies 7 meV per atom below a measured form, which is in space group Pnnm (COD 4031227).", "No moments survive from a start with parallel spins.", "The band gap is indirect, from a point near k = (0.42, 0.04, 0.33) to the zone-boundary point k = (0.5, 0.5, −0.5). At their nearest, the two edges' k-points lie 0.30 Å⁻¹ apart. The least direct gap lies at a point near k = (0.31, 0.43, −0.52). Here k is in the reciprocal axes of the conventional cell."], "on_the_method": {"known_error": "On compounds with a large volume per atom in our tests, it missed measured formation enthalpies by 0.06 eV per atom and volumes by 1.7% on average. Its competing phases and elements may have used any of our builds. Put on one zero, their energies agreed within 0.13 meV per atom in nine of ten, but about one magnetic run in fifty ended in another state."}}, "run_times": {"relaxation_and_ground_state": ["The learned potential PET-MAD, first guess at the structure, which DFT may not use (16 atoms): 17 s on 4 vCPUs (AMD EPYC).", "r²SCAN+rVV10 single point (16 atoms, 18 k-points, spin-polarised): 33 s on 4 vCPUs (Intel Xeon).", "r²SCAN+rVV10 single point (16 atoms, 96 k-points): 5 s on 16 vCPUs (AMD EPYC).", "r²SCAN+rVV10 relaxation (16 atoms, 18 k-points, 7 steps): 44 s on 16 vCPUs (AMD EPYC).", "r²SCAN+rVV10 single point with band energies, 3 runs (16 atoms, 18 k-points): from 10 s (bands at 44 k-points) to 12 s (bands at 17 k-points) on 16 vCPUs (Intel Xeon), summing to 32 s.", "Together these used 25 vCPU-minutes."]}}